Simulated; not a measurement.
{"formula": "BiSc3Te2", "space_group": "I4/mmm", "property": "electric field gradients and quadrupole couplings", "method": {"name": "r²SCAN+rVV10", "program": "dft", "known_error": "In our tests on 74 crystals, 83 quadrupole couplings of various elements lay typically 10% from the measured ones, and within 25% four times in five, though small ones can be far off."}, "notes": ["The gradients are for atoms at rest. Vzz is the tensor's principal value of largest size. A coupling is the size of eQVzz/h, for the isotope's tabulated quadrupole moment Q (Stone, IAEA, INDC(NDS)-0833, 2021, and for Bi arXiv:2503.19488). A site's number counts its element's sites in the structure's order. The gradients are calculated with harder PAW data than usual, which can change the gradients at elements other than Bi by about a tenth.", "Spin–orbit coupling is left out, which can move the gradients at and beside Bi and Te. In our tests it moved some heavy elements' by next to nothing, and Bi's in Bi₂Se₃ by over half."], "caution": "Some of these results are doubtful; see the notes after them.", "values": {"sites": {"Bi": {"Vzz_1e21_V_per_m2": -0.25, "asymmetry": 0.0, "Vzz_axis": "along c (towards a neighbouring Sc)", "isotope": "209Bi", "quadrupole_coupling_size_MHz": 2.53, "highest_NQR_line_MHz": 0.421}, "Sc1": {"Vzz_1e21_V_per_m2": 1.93, "asymmetry": 0.0, "isotope": "45Sc", "quadrupole_coupling_size_MHz": 10.3, "highest_NQR_line_MHz": 2.2}, "Sc2": {"Vzz_1e21_V_per_m2": -0.88, "asymmetry": 0.0, "isotope": "45Sc", "quadrupole_coupling_size_MHz": 4.68, "highest_NQR_line_MHz": 1.0}, "Te": {"Vzz_1e21_V_per_m2": -0.48, "asymmetry": 0.0}}}, "structure": {"cell": {"a": 4.175, "c": 17.689}, "sites": [["Bi", "2a", 0, 0, 0], ["Sc", "2b", 0, 0, 0.5], ["Sc", "4e", 0, 0, 0.1669], ["Te", "4e", 0, 0, 0.3329]], "relaxed_in": "r²SCAN+rVV10", "starting_structure": "a calculated one from the Alexandria database"}, "ground_state": {"method": "r²SCAN+rVV10", "program": "dft", "energy_above_hull_meV_per_atom": 52, "magnetic_order": "none"}, "notes_on_the_results": {"notes": ["At Bi, a coarser mesh of k-points changes the gradient by 10%.", "By Löwdin's projections, Bi's p orbital along the axis of Vzz holds 1.38 electrons, and the two across it 1.36 each on average. These counts move charge from anions to cations, so they compare only between sites with like neighbours, and to about 0.03 electron. In our tests an imbalance of under 0.2 electron followed the gradient poorly.", "At Sc1, Sc2 and Te, a coarser mesh of k-points may change the gradient by up to a quarter, or by 0.04 × 10²¹ V/m² where it is small."]}, "run_times": {"this_property": ["r²SCAN+rVV10 single point with electric field gradients (6 atoms, 2,700 k-points, 800 eV cutoff): 32 s on 16 vCPUs (AMD EPYC).", "r²SCAN+rVV10 single point with electric field gradients (6 atoms, 1,125 k-points, 800 eV cutoff): 44 s on 4 vCPUs (AMD EPYC).", "r²SCAN+rVV10 single point (6 atoms, 576 k-points): 16 s on 4 vCPUs (AMD EPYC).", "Together these used 13 vCPU-minutes."]}}